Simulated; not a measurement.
{"title": "Dissociative adsorption, on bare β-Si₃N₄(0001): SiH(NMe₂)₃ dissociates at its bond to NMe₂", "sort": "dissociative adsorption", "process": "Steps of this sort occur in chemical vapour and atomic layer deposition. These molecules and this surface are one of many combinations that were calculated for comparison, and need not be a working process.", "equation": "SiH(NMe₂)₃ → SiH(NMe₂)₂* + NMe₂*", "notation": "A star marks what is bound to the surface. NMe₂ is dimethylamido.", "surface": "bare β-Si₃N₄(0001)", "molecules": ["SiH(NMe₂)₃, tris(dimethylamino)silane (3DMAS)"], "series": [{"series": "on several surfaces: SiH(NMe₂)₃ dissociates at its bond to NMe₂", "what_changes": "the surface", "here": "bare β-Si₃N₄(0001)"}, {"series": "on bare β-Si₃N₄(0001): a precursor of Si dissociates at its bond to NMe₂", "what_changes": "the rest of the precursor", "here": "SiH(NMe₂)₃"}], "method": {"slab": "The slab was cut from the bulk crystal, with five atomic planes. Its lowest layers are held at the bulk's places, and their cut bonds are capped with H. Its top was annealed with the learned potential PET-MAD-S 1.6, and r²SCAN+rVV10 then chose among several forms. The cell has r²SCAN+rVV10's own lattice constants. This is the cleaved face, whose threefold Si and twofold N atoms have states in the gap. The crystal's own narrow channels run straight through the slab, to its held back. For this record DFT relaxed all but the 60 held atoms of the slab's 123 (Si₄₅N₆₀H₁₈), in a periodic cell of 13.16 by 13.16 Å at 120° (1.50 nm²) that is 25 Å high. Any DFT that went into making the slab beforehand, as for its lattice constants, was done in our DFT code, another plane-wave PAW code.", "dft": "Plane-wave PAW DFT in VASP 6.6.1, with a cutoff of 500 eV, the Γ point alone, Gaussian smearing of 0.01 eV and a dipole correction. Each gas is one molecule in a box, at the same cutoff. The PAW datasets are VASP's C_GW_new, H_GW, N_GW_new and Si, whose projectors are applied in real space on slabs. Structures were converged on r²SCAN+rVV10's own forces, to 0.03 eV/Å unless a doubt says otherwise, by our optimiser, in which a learned potential only chooses the next point. Each energy is then a single point from a fresh start, with its total moment held at a whole number. Where a closed shell on a slab had orbitals that polarise easily, or a narrow gap, a start with opposed moments was tried too, and a triplet if that won, if the gap was narrow or, in r²SCAN+rVV10, if one atom had filled and empty levels close together. A molecule with a small gap was tried at other total moments. Other methods began from r²SCAN+rVV10's moments, and on a slab kept an open shell's total. The lowest state is given, and that search can miss a lower one. The values in HSE06-D3(BJ), rev-vdW-DF2 and RPBE are such single points on r²SCAN+rVV10's structures, and not those methods' own minima or saddles. RPBE has no dispersion term, so can put a state that dispersion binds, as it does a large adsorbed molecule, far too high. Short launches in RPBE start each run, seed its spins, and print the charges of r²SCAN+rVV10's orbitals, which they then hold still. Their energies and forces, of which VASP can warn, aren't used.", "search": "Paths were searched with the potential PET-MAD (PET-MAD-S 1.6, learned from r²SCAN without spin), with D3(BJ) added. From 12 choices of reacting atoms it relaxed 201 poses with the bonds half made, tried to climb from 33 of them to saddles, and drove the bonds from 20 other starts, and found 6 paths, repeats included. The choices were of these sorts: with the molecule's Si brought to an N atom bonded to two Si, and its N to a Si atom bonded to three N, across the bond between those; with the molecule's Si brought to an N atom bonded to two Si, and its N to a Si atom bonded to three N; with the molecule's Si brought to an N atom bonded to three Si, and its N to a Si atom bonded to three N, across the bond between those; with the molecule's Si brought to an N atom bonded to three Si, and its N to a Si atom bonded to three N. A second learned potential made 154 further searches for saddles and relaxed 200 poses of the adsorbed gas. The path that is given began as the second potential's proposal. 5 of the lowest paths were then tried in DFT. The record gives one that runs downhill from the gas if there is one, and otherwise the lowest, preferring those without side reactions. Each saddle has a negative curvature in DFT, and was followed down on both sides. A lower path, or another reaction altogether, may exist. Any barrier between the gas and the path's start wasn't searched for in DFT.", "zero_point_terms": "They are harmonic, from the vibrations of 19 atoms at and around the reacting bonds, with all the others held. Each is for r²SCAN+rVV10's own states, and needn't suit a method whose value is between others. None is given for a value whose free molecule isn't wholly among those atoms. DFT's are from central differences of 0.03 Å, which soften the turning of an X–H, so that a free H₂'s or HF's reads up to about 200i cm⁻¹. "}, "known_errors": ["This sort of step missed our check against measurements. Against 2 measured activation energies of water's and methanol's sticking on Si(001), with zero-point terms added, r²SCAN+rVV10 was off by 0.45 eV on average (123% of their mean size), and too low in each. On the same structures the error was 0.27 eV (74%) in HSE06-D3(BJ), 0.33 eV (92%) in rev-vdW-DF2, 0.15 eV (40%) in RPBE. An apparent activation energy of sticking is only a rough measure of the saddle's energy from the gas. No precursor was checked. These checks, and any counts of repeated searches, are from calculations in our DFT code, another code. On our DFT code's structures for 81 cases, VASP's barriers and energies differed from that code's by a mean 0.016 eV in r²SCAN+rVV10 (1.4% of their mean size), by 0.009 eV or less in HSE06-D3(BJ) and RPBE (under 1%), and by 0.031 eV in rev-vdW-DF2 (3%). In the 38 quickest of 64 cases that were repeated whole, r²SCAN+rVV10's values differed by a median 0.013 eV (1%). But three of those searches ended with another path or site, and had values up to fourfold, or 1.5 eV, apart.", "In 97 random steps of this kind, searched with one potential, a second search with twice the tries found a path more than 0.1 eV lower, or one with no barrier, in 16, where barriers averaged 0.9 eV. Three slower ones hadn't ended, and neither search can find a mechanism that wasn't among its routes.", "In our DFT code, a finer k-mesh moved barriers and reaction energies by under 0.01 eV on average (under 1%), and by 0.17 eV at most.", "Energies are electronic ones, extrapolated to no smearing, with no zero-point, thermal or entropy terms and no spin–orbit coupling. They hold for this slab and coverage, and the slab's size wasn't varied for this case."], "doubts": ["Some of these results are doubtful; see the notes after them."], "reacting_bonds": {"site_and_mechanism": "with the molecule's Si brought to an N atom bonded to three Si, and its N to a Si atom bonded to three N, across the bond between those", "bonds_to_form": ["Si124–N96", "N136–Si87"], "bonds_to_break": ["Si124–N136"], "bonds_free_to_break_or_stay": ["N96–Si87"]}, "outcome": "One saddle was found on the path.", "values": [{"quantity": "barrier", "definition": "The energy of the saddle less that of the adsorbed complex. The path itself starts 0.54 eV above the latter, and no barrier between those two was calculated.", "eV": {"r²SCAN+rVV10": 1.26, "HSE06-D3(BJ)": 1.38, "rev-vdW-DF2": 1.11, "RPBE": 0.35}, "agreement": "The slab's 3 methods with dispersion span 0.27 eV, or 21% of r²SCAN+rVV10's value.", "zero_point_term_to_add_eV": {"r²SCAN+rVV10": -0.07}}, {"quantity": "saddle's energy from the gas", "definition": "The energy of the saddle less that of the reactants apart. It's negative where the saddle lies below the gas's level.", "eV": {"r²SCAN+rVV10": -2.7, "HSE06-D3(BJ)": -2.92, "rev-vdW-DF2": -2.52, "RPBE": -0.41}, "agreement": "The slab's 3 methods with dispersion agree on the sign, and span 0.40 eV, or 15% of r²SCAN+rVV10's value. RPBE, without dispersion, has the same sign as r²SCAN+rVV10."}, {"quantity": "reverse barrier", "definition": "The energy of the saddle less that of the path's end.", "eV": {"r²SCAN+rVV10": 0.03, "HSE06-D3(BJ)": 0.04, "rev-vdW-DF2": 0.02, "RPBE": 0.01}, "agreement": "The slab's 3 methods with dispersion span 0.02 eV.", "zero_point_term_to_add_eV": {"r²SCAN+rVV10": 0.0}}, {"quantity": "adsorption energy", "definition": "The energy of the adsorbed complex less that of the reactants apart. It's negative where the gas binds, before it reacts. Only places near the reacting sites were searched.", "eV": {"r²SCAN+rVV10": -3.96, "HSE06-D3(BJ)": -4.31, "rev-vdW-DF2": -3.63, "RPBE": -0.75}, "agreement": "The slab's 3 methods with dispersion agree on the sign, and span 0.68 eV, or 17% of r²SCAN+rVV10's value. RPBE, without dispersion, has the same sign as r²SCAN+rVV10."}, {"quantity": "reaction energy", "definition": "The energy of the path's end less that of the reactants apart. It's negative where the step releases energy. The product is the minimum in which this path ends, and may not be the lowest.", "eV": {"r²SCAN+rVV10": -2.72, "HSE06-D3(BJ)": -2.96, "rev-vdW-DF2": -2.54, "RPBE": -0.42}, "agreement": "The slab's 3 methods with dispersion agree on the sign, and span 0.42 eV, or 15% of r²SCAN+rVV10's value. RPBE, without dispersion, has the same sign as r²SCAN+rVV10."}, {"quantity": "reaction energy to the lowest product found", "definition": "The same equation's energy, to the lowest product of a separate search over sites and conformers, which a learned potential proposed and DFT relaxed. No path to that product was calculated. This case's series take this value. Its route or site, before it relaxed: with the molecule's Si brought to an N atom bonded to two Si, and its N to a Si atom bonded to three N, across the bond between those. In it Si89 is bonded to N136, N101, N83 and N95; N101 is bonded to Si124, Si89 and Si65; Si124 is bonded to H125, N127, N101 and N145; N136 is bonded to C135, C137 and Si89.", "eV": {"r²SCAN+rVV10": -4.97, "HSE06-D3(BJ)": -5.23, "rev-vdW-DF2": -4.61, "RPBE": -2.27}, "agreement": "The slab's 3 methods with dispersion agree on the sign, and span 0.62 eV, or 12% of r²SCAN+rVV10's value. RPBE, without dispersion, has the same sign as r²SCAN+rVV10."}], "rate_constants": {"about": "log₁₀ of rates in s⁻¹ over one saddle at one site, by harmonic transition-state theory. Each takes its method's energies, and r²SCAN+rVV10's quantum vibrations of the atoms that the zero-point terms cover, with those under 50 cm⁻¹ raised to that. The spread is that of the methods with dispersion. It isn't the whole error, since tunnelling, other paths, anharmonic motion and the other atoms' entropy are left out. None is given where a barrier is too low for the theory, or from a molecule that the method binds by under 3kT. They haven't been checked against measurements, and aren't rates of growth or etching.", "tables": [{"of": "From the adsorbed complex over the saddle. The molecule can desorb instead, so this doesn't rank gases by how readily they react. ", "rates": [{"celsius": 100, "log10_per_second": {"r²SCAN+rVV10": -3.0, "HSE06-D3(BJ)": -4.6, "rev-vdW-DF2": -0.9, "RPBE": 9.4}, "spread_in_decades": 3.7}, {"celsius": 200, "log10_per_second": {"r²SCAN+rVV10": 0.5, "HSE06-D3(BJ)": -0.8, "rev-vdW-DF2": 2.2, "RPBE": 10.3}, "spread_in_decades": 3.0}, {"celsius": 300, "log10_per_second": {"r²SCAN+rVV10": 2.8, "HSE06-D3(BJ)": 1.7, "rev-vdW-DF2": 4.2, "RPBE": 10.9}, "spread_in_decades": 2.5}, {"celsius": 400, "log10_per_second": {"r²SCAN+rVV10": 4.4, "HSE06-D3(BJ)": 3.5, "rev-vdW-DF2": 5.6, "RPBE": 11.3}, "spread_in_decades": 2.1}]}, {"of": "Backwards from the path's end over the saddle.", "rates": [{"celsius": 100, "log10_per_second": {"r²SCAN+rVV10": null, "HSE06-D3(BJ)": 12.0, "rev-vdW-DF2": null, "RPBE": null}}, {"celsius": 200, "log10_per_second": {"r²SCAN+rVV10": null, "HSE06-D3(BJ)": 12.1, "rev-vdW-DF2": null, "RPBE": null}}, {"celsius": 300, "log10_per_second": {"r²SCAN+rVV10": null, "HSE06-D3(BJ)": 12.2, "rev-vdW-DF2": null, "RPBE": null}}, {"celsius": 400, "log10_per_second": {"r²SCAN+rVV10": null, "HSE06-D3(BJ)": 12.2, "rev-vdW-DF2": null, "RPBE": null}}]}]}, "notes": ["HSE06-D3(BJ)'s exact exchange is on VASP's coarser grid (PRECFOCK = Fast). "], "states": {"about": "All of these are r²SCAN+rVV10's, unless a key names another method. An atom's number is its place in the cell, and a bonded neighbour is any atom within about 1.3 times the sum of the covalent radii, which at a saddle can be a mere contact. Energies count from the surface before the step, with any arriving gas far away. An imaginary wavenumber is from DFT's curvature along a direction that the optimiser's model gave, so its size is roughly a lower limit. A slab's gap and edges are those of the whole thin slab at its k-points, surface states and underside included, so they aren't the material's own. Where a molecule has no bound empty level, its LUMO is a state of its box. The dipole is the whole cell's, and is positive where its positive end is on top. Bader's charges are from VASP's smooth valence density, in basins that critic2 found, and in tests lay up to 0.23 e from those of our DFT code (about 6% of Si's, and 10% of H's). ", "in_order": [{"state": "the surface before the step", "is": "a minimum", "lengths_Å": {"N96–Si87": 1.74}, "bonded_neighbours_Å": {"Si87": "N98 1.60, N81 1.70, N96 1.74", "N96": "Si93 1.74, Si87 1.74, Si90 1.74"}, "bader_charges_e": {"Si87": 2.91, "N96": -2.29}, "gap_eV": {"r²SCAN+rVV10": 2.87, "HSE06-D3(BJ)": 3.77}, "band_edges_from_the_vacuum_eV": {"r²SCAN+rVV10": {"highest_filled": -6.21, "lowest_empty": -3.34}, "HSE06-D3(BJ)": {"highest_filled": -6.76, "lowest_empty": -2.99}}, "dipole_e_Å": -1.16}, {"state": "the arriving gas", "is": "a molecule of SiC₆H₁₉N₃", "lengths_Å": {"Si124–N136": 1.72}, "bonded_neighbours_Å": {"Si124": "H125 1.49, N127 1.71, N145 1.72, N136 1.72", "N136": "C137 1.45, C135 1.45, Si124 1.72"}, "bader_charges_e": {"Si124": 2.98, "N136": -1.56}, "homo_lumo_gap_eV": {"r²SCAN+rVV10": 4.68, "HSE06-D3(BJ)": 5.06}}, {"state": "the adsorbed complex", "is": "a minimum off the path, the lowest that was found with the gas whole, which may lie at another site", "energy_eV": -3.96, "lengths_Å": {"Si124–N136": 1.94, "N136–Si85": 1.85, "N127–Si89": 1.89}, "bonded_neighbours_Å": {"Si85": "N99 1.68, N79 1.73, N94 1.76, N136 1.85", "Si89": "N101 1.63, N83 1.74, N95 1.78, N127 1.89", "Si124": "H125 1.45, N145 1.78, N127 1.93, N136 1.94, N99 1.97", "N127": "C126 1.50, C128 1.50, Si89 1.89, Si124 1.93", "N136": "C137 1.49, C135 1.50, Si85 1.85, Si124 1.94"}, "bader_charges_e": {"Si85": 3.05, "Si89": 3.04, "Si124": 2.91, "N127": -1.58, "N136": -1.6, "sum over the atoms from the gas": 0.04}, "gap_eV": {"r²SCAN+rVV10": 2.54, "HSE06-D3(BJ)": 3.42}, "dipole_e_Å": 0.15, "other_bonds_since_the_reactants": "Si85–N136, Si89–N127 and N99–Si124 formed"}, {"state": "the path's start", "is": "a minimum", "energy_eV": -3.42, "lengths_Å": {"Si124–N96": 2.25, "N136–Si87": 1.94, "Si124–N136": 1.89, "N96–Si87": 1.79}, "other_bonds_since_the_reactants": "Si90–N127 formed"}, {"state": "the saddle", "is": "a saddle", "energy_eV": -2.7, "lengths_Å": {"Si124–N96": 1.85, "N136–Si87": 1.74, "Si124–N136": 2.86, "N96–Si87": 1.92}, "angles_deg": {"N136–Si124–N96": 66, "Si87–N96–Si124": 111, "Si124–N136–Si87": 81, "N96–Si87–N136": 96}, "bonded_neighbours_Å": {"Si87": "N98 1.63, N136 1.74, N81 1.75, N96 1.92", "N96": "Si93 1.77, Si124 1.85, Si90 1.90, Si87 1.92", "Si124": "H125 1.48, N145 1.70, N96 1.85, N127 1.86", "N136": "C137 1.46, C135 1.47, Si87 1.74"}, "bader_charges_e": {"Si87": 3.05, "N96": -2.36, "Si124": 2.88, "N136": -1.54, "sum over the atoms from the gas": 0.06}, "gap_eV": {"r²SCAN+rVV10": 2.48, "HSE06-D3(BJ)": 3.37}, "dipole_e_Å": 0.15, "other_bonds_since_the_reactants": "Si90–N127 formed"}, {"state": "the path's end", "is": "a minimum", "energy_eV": -2.72, "lengths_Å": {"Si124–N96": 1.83, "N136–Si87": 1.72, "Si124–N136": 3.18, "N96–Si87": 1.96}, "bonded_neighbours_Å": {"Si87": "N98 1.63, N136 1.72, N81 1.76, N96 1.96", "N96": "Si93 1.78, Si124 1.83, Si90 1.92, Si87 1.96", "Si124": "H125 1.47, N145 1.69, N96 1.83, N127 1.84", "N136": "C137 1.45, C135 1.46, Si87 1.72"}, "bader_charges_e": {"Si87": 3.05, "N96": -2.34, "Si124": 2.91, "N136": -1.57, "sum over the atoms from the gas": 0.05}, "gap_eV": {"r²SCAN+rVV10": 2.35, "HSE06-D3(BJ)": 3.26}, "dipole_e_Å": 0.15, "other_bonds_since_the_reactants": "Si90–N127 formed"}]}, "structures": {"about": "Positions in Å of the reacting groups and the atoms that hold them, with the vacuum along +z. The slab is periodic in its plane, so two bonded atoms may be printed a cell apart. The minima and saddles are r²SCAN+rVV10's.", "the path's start": "N81 8.61 5.22 11.59; Si87 8.00 6.02 13.01; Si90 10.58 7.68 12.98; Si93 7.96 9.03 12.71; N96 8.79 7.62 13.21; N98 6.37 6.13 13.03; Si124 9.15 7.35 15.41; H125 8.02 8.28 15.54; C126 10.62 9.60 15.21; N127 10.75 8.16 14.78; C128 12.04 7.68 15.36; H129 10.53 9.62 16.30; H130 9.76 10.07 14.73; H131 11.52 10.12 14.89; H132 12.15 6.61 15.18; H133 12.06 7.92 16.42; H134 12.85 8.21 14.85; C135 9.68 4.62 15.11; N136 8.61 5.64 14.80; C137 7.41 5.25 15.62; H138 10.59 4.90 14.59; H139 9.34 3.66 14.74; H140 9.81 4.59 16.19; H141 7.08 4.26 15.28; H142 6.60 5.95 15.46; H143 7.71 5.20 16.67; C144 8.56 7.70 18.08; N145 9.48 7.13 17.10; C146 10.50 6.35 17.78; H147 7.79 8.30 17.59; H148 9.10 8.34 18.79; H149 8.06 6.90 18.66; H150 10.03 5.53 18.36; H151 11.21 5.91 17.10; H152 11.05 6.97 18.50", "the saddle": "N81 8.59 5.20 11.60; Si87 7.94 5.86 13.09; Si90 10.63 7.71 12.99; Si93 7.94 8.99 12.70; N96 8.77 7.57 13.35; N98 6.34 6.18 13.02; Si124 8.97 7.95 15.15; H125 8.11 9.16 15.19; C126 10.85 9.86 15.15; N127 10.73 8.39 14.79; C128 11.84 7.69 15.51; H129 10.62 9.95 16.21; H130 10.16 10.44 14.54; H131 11.87 10.17 14.94; H132 11.75 6.61 15.40; H133 11.82 7.99 16.56; H134 12.78 8.01 15.06; C135 9.66 4.54 15.02; N136 8.41 5.19 14.63; C137 7.31 4.65 15.43; H138 10.47 4.82 14.35; H139 9.54 3.45 14.99; H140 9.92 4.82 16.05; H141 7.16 3.58 15.21; H142 6.38 5.18 15.22; H143 7.55 4.74 16.49; C144 7.45 7.74 17.37; N145 8.76 7.45 16.76; C146 9.56 6.64 17.66; H147 6.85 8.38 16.72; H148 7.59 8.24 18.33; H149 6.89 6.81 17.54; H150 9.04 5.72 17.94; H151 10.51 6.37 17.23; H152 9.74 7.21 18.59", "the path's end": "N81 8.58 5.20 11.61; Si87 7.92 5.82 13.12; Si90 10.65 7.72 13.00; Si93 7.94 8.96 12.70; N96 8.78 7.56 13.41; N98 6.33 6.19 13.02; Si124 9.01 8.08 15.15; H125 8.21 9.30 15.22; C126 10.92 9.93 15.12; N127 10.78 8.46 14.78; C128 11.87 7.74 15.51; H129 10.68 10.04 16.18; H130 10.25 10.51 14.50; H131 11.95 10.22 14.92; H132 11.76 6.66 15.40; H133 11.85 8.04 16.56; H134 12.82 8.04 15.06; C135 9.62 4.51 15.02; N136 8.33 5.02 14.58; C137 7.25 4.38 15.32; H138 10.43 4.91 14.41; H139 9.65 3.42 14.94; H140 9.79 4.77 16.07; H141 7.20 3.30 15.10; H142 6.29 4.83 15.06; H143 7.42 4.49 16.40; C144 7.37 7.59 17.19; N145 8.74 7.42 16.68; C146 9.53 6.64 17.60; H147 6.79 8.25 16.54; H148 7.41 8.04 18.19; H149 6.85 6.63 17.25; H150 9.03 5.69 17.85; H151 10.51 6.40 17.21; H152 9.65 7.20 18.54"}, "notes_on_the_results": {"doubts": ["The path's start lies 0.54 eV above the adsorbed complex. No path up to it was converged, so a higher saddle may lie there. Or a much easier way may start from that complex."]}, "run_times": ["search for the step's paths with the learned potential PET-MAD and D3(BJ) (152 atoms): 8,635 s on 16 vCPUs (AMD EPYC).", "first guesses at the step's saddles with the learned potential PET-MAD and D3(BJ) (152 atoms): 738 s on 16 vCPUs (AMD EPYC).", "searches for saddles and their ends with a learned potential, and not DFT, 3 runs (152 atoms): 37 to 623 s each on one shared H100.", "turning groups about their bonds, with no energies: 4 s on 4 vCPUs (Intel Xeon).", "relaxations with a learned potential, and not DFT, 2 runs (152 atoms): 39 to 48 s each on one shared H100.", "checks of the proposed structures with the learned potential PET-MAD and D3(BJ), 2 runs (152 atoms): 35 to 276 s each on 8 vCPUs (AMD EPYC, Intel Xeon).", "r²SCAN+rVV10 relaxation in VASP, with the learned potential PET-MAD choosing the steps, 7 runs (123 to 152 atoms): 236 to 596 s each on 32 vCPUs (AMD EPYC, Intel Xeon).", "r²SCAN+rVV10 single point in VASP, after a rough start in RPBE, 10 runs (123 to 152 atoms): 232 to 488 s each on 32 vCPUs (AMD EPYC, Intel Xeon).", "r²SCAN+rVV10 relaxation of a molecule in VASP, with the learned potential PET-MAD choosing the steps (29 atoms): 1,168 s on 8 vCPUs (AMD EPYC).", "r²SCAN+rVV10 single point of a molecule in VASP, after a rough start in RPBE (29 atoms): 243 s on 8 vCPUs (Intel Xeon).", "r²SCAN+rVV10 search for saddles and their ends in VASP, with the learned potential PET-MAD choosing the steps (152 atoms): 6,176 s on 32 vCPUs (AMD EPYC).", "search for the lowest product with the learned potential PET-MAD and D3(BJ) (152 atoms): 733 s on 16 vCPUs (AMD EPYC).", "rev-vdW-DF2 single point in VASP, after a rough start in RPBE, 5 runs (123 to 152 atoms): 155 to 246 s each on 16 vCPUs (Intel Xeon).", "RPBE single point in VASP, after a rough start in RPBE, 5 runs (123 to 152 atoms): 122 to 206 s each on 16 vCPUs (AMD EPYC, Intel Xeon).", "HSE06-D3(BJ) single point in VASP, after a rough start in RPBE, 5 runs (123 to 152 atoms): 423 to 794 s each on 32 vCPUs (AMD EPYC, Intel Xeon).", "rev-vdW-DF2 single point of a molecule in VASP, after a rough start in RPBE (29 atoms): 4,608 s on 8 vCPUs (AMD EPYC).", "RPBE single point of a molecule in VASP, after a rough start in RPBE (29 atoms): 1,524 s on 8 vCPUs (AMD EPYC).", "HSE06-D3(BJ) single point of a molecule in VASP, after a rough start in RPBE (29 atoms): 166 s on 8 vCPUs (Intel Xeon).", "r²SCAN+rVV10 force constants by finite differences in VASP, 4 runs (123 to 152 atoms): 3,551 to 13,319 s each on 32 vCPUs (AMD EPYC, Intel Xeon).", "r²SCAN+rVV10 force constants by finite differences in VASP (29 atoms): 5,513 s on 8 vCPUs (AMD EPYC)."]}